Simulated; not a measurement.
{"formula": "Ta2Pt3Se8", "space_group": "Pbam", "property": "dielectric response", "method": {"name": "r²SCAN perturbation theory, at 0 K", "program": "dft", "known_error": "In our tests against measurements, in r²SCAN, electronic permittivities over 5, in transition metals' compounds, were typically 16% too high (12 crystals), and static ones under 20 in those compounds were 13% off (10, mostly measured at room temperature)."}, "notes": ["In our tests on crystals that have gaps under 1.5 eV and no Pb or Bi, the electronic permittivity was up to 40% off.", "The indices and the reflectance, at normal incidence, hold well below the gap and above the vibrations, and the polarisability is by Clausius and Mossotti's relation. A single permittivity is a mean over directions, and the single index and the reflectance follow from the mean electronic permittivity. The principal indices are listed lowest first, and the birefringence is their spread.", "Tensors have x along a and y in the plane of a and b, and a Born tensor is that of the atom at its site's listed position, with a row for each direction of the field. An element's sites are numbered in the structure's order.", "The listed frequencies are harmonic, at Γ and transverse, with each degenerate set given once. Stability away from Γ wasn't calculated.", "The values leave out spin–orbit coupling."], "caution": "Some of these results are doubtful; see the notes after them.", "values": {"static_permittivity": 14.2, "electronic_permittivity": 11.6, "ionic_permittivity": 2.61, "refractive_index": 3.41, "principal_refractive_indices": [3.298, 3.311, 3.609], "birefringence": 0.312, "reflectance_below_the_gap": 0.299, "electronic_polarisability_Å3_per_formula_unit": 56.5, "static_permittivity_tensor": [[12.4, 0, 0], [0, 11.7, 0], [0, 0, 18.6]], "electronic_permittivity_tensor": [[10.9, 0, 0], [0, 11.0, 0], [0, 0, 13.0]], "born_charges_e": [{"site": "Pt1", "mean": -1.47, "tensor": [[-1.99, 0.03, 0], [-0.88, -0.44, 0], [0, 0, -1.97]]}, {"site": "Pt2", "mean": -0.14, "tensor": [[-0.39, 0.36, 0], [0.02, -0.26, 0], [0, 0, 0.23]]}, {"site": "Ta", "mean": 3.17, "tensor": [[2.56, -1.37, 0], [-1.19, 2.31, 0], [0, 0, 4.65]]}, {"site": "Se1", "mean": -0.54, "tensor": [[-0.38, -0.26, 0], [-0.45, -0.59, 0], [0, 0, -0.64]]}, {"site": "Se2", "mean": -0.81, "tensor": [[-0.35, 0.09, 0], [0.59, -0.91, 0], [0, 0, -1.17]]}, {"site": "Se3", "mean": -0.62, "tensor": [[-0.74, 0.12, 0], [-0.12, -0.08, 0], [0, 0, -1.05]]}, {"site": "Se4", "mean": -0.33, "tensor": [[0.29, 0.21, 0], [0.05, -0.24, 0], [0, 0, -1.03]]}], "infrared_active_frequencies_cm-1": [42, 48, 49, 54, 57, 72, 94, 97, 107, 109, 127, 134, 150, 158, 163, 175, 176, 186, 205, 210, 213, 221, 222, 229, 235, 237, 245, 246, 253, 254, 260, 262], "permittivity_that_each_adds": [0.0, 0.85, 0.03, 0.23, 0.0, 0.67, 0.11, 0.02, 0.02, 0.01, 0.07, 0.05, 0.01, 0.01, 0.01, 0.02, 0.03, 0.0, 0.31, 0.04, 0.01, 0.01, 0.0, 0.01, 0.0, 0.0, 0.0, 0.01, 0.02, 0.06, 0.01, 0.0], "other_optical_frequencies_cm-1": [14, 26, 27, 31, 42, 47, 53, 66, 67, 67, 69, 86, 87, 128, 133, 143, 144, 150, 156, 157, 175, 177, 186, 186, 186, 198, 199, 200, 202, 205, 210, 211, 221, 224, 229, 229, 229, 244, 245, 254, 256, 257, 258], "highest_polar_longitudinal_frequency_cm-1": 262}, "structure": {"cell": {"a": 11.07, "b": 15.297, "c": 3.587}, "sites": [["Pt", "2a", 0, 0, 0], ["Pt", "4g", 0.1441, 0.2778, 0], ["Ta", "4h", 0.2006, 0.8749, 0.5], ["Se", "4g", 0.0308, 0.8418, 0], ["Se", "4g", 0.2216, 0.9996, 0], ["Se", "4h", 0.0667, 0.3747, 0.5], ["Se", "4h", 0.2347, 0.7085, 0.5]], "relaxed_in": "r²SCAN", "starting_structure": "a calculated one from the Materials Project"}, "ground_state": {"method": "r²SCAN", "program": "dft", "energy_above_hull_meV_per_atom": 0, "magnetic_order": "none"}, "notes_on_the_results": {"notes": ["The k-mesh may be coarse for the vibrations. It wasn't refined further, since a small error in their forces would change the static permittivity by under 4%.", "The least direct gap is only 0.88 eV in r²SCAN, whose gaps are usually too narrow, so the electronic permittivity and the figures that grow with it may be too large. In our tests r²SCAN's ε∞ was 7% above measurement in GaAs, but 29% in Cu₂O, whose band edge has d states.", "Of the 2.61 that the ions add to the mean permittivity, 0.85 comes from the vibration at 48 cm⁻¹ (kinetic energy 91% Pt), 0.67 from that at 72 cm⁻¹ (47% Se, 27% Ta and 26% Pt) and 0.31 from that at 205 cm⁻¹ (54% Se and 44% Ta). The polar vibrations' mean frequency, weighted by what each adds and taken over inverse squares, is 64 cm⁻¹.", "The lowest optical vibration's kinetic energy is 44% Se, 30% Ta and 26% Pt, and the highest one's 63% Se, 22% Ta and 16% Pt.", "The lowest frequency is too near zero to tell whether the crystal would distort, since for such a vibration a real one under 20 cm⁻¹ can't be told from an imaginary one.", "The structure's symmetry forbids piezoelectricity.", "The remaining notes are on the crystal's structure and ground state.", "At its size, the gap in r²SCAN is typically 20 to 40% too narrow, by our tests, and can be under half the real one."]}, "run_times": {"this_property": ["r²SCAN DFPT Γ-point phonons, permittivity and Born charges with their ground state (26 atoms, 40 k-points, further k-points of its own for the field's response): 15 s on one H100 GPU."]}}